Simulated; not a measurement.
{"formula": "Y2Ge2O7", "space_group": "P4_32_12", "property": "Pockels effect", "method": {"name": "r²SCAN perturbation theory for χ⁽²⁾, the Raman tensors, the Born charges and the vibrations at Γ, in a clamped cell at 0 K and at low optical frequency", "program": "The DFT code, with our own scripts for combining those by Veithen, Gonze and Ghosez's formula", "known_error": "In our tests on ten bulk crystals with gaps over 1.5 eV in r²SCAN, a main entry was typically 16% from the measured one and 0.6 to 1.3 times it, but three or four times off against films of AlN and GaN, and other entries were rougher."}, "notes": ["r is in Voigt's notation, with x, y and z along a, b and c. Symmetry gives the entries that aren't listed, and all change sign in the inverted crystal.", "Each largest value is over all polarisations of the light and directions of the field. The field's sense, which isn't given, is the one that makes r positive, and its parts' signs follow that.", "A field E changes the refractive index n by −n³rE/2.", "The remaining notes are on the crystal's structure and ground state.", "A real form can lie above another if it is made at high pressure or temperature. DFT can also misrank two forms, as r²SCAN puts rutile above anatase, and hcp Co above bcc.", "The gap in r²SCAN is typically 20 to 30% too narrow, by our tests."], "values": {"largest_r_pm_per_V": 0.03, "largest_n3r_pm_per_V": 0.21, "largest_n3r_over_the_permittivity_along_the_field_pm_per_V": 0.02, "of_the_largest_r": {"light_polarised": "at θ = 45° from z, at any φ", "field": "at θ = 90° from z and at the light's φ plus 90°", "electrons_part_pm_per_V": 0.0, "ions_part_pm_per_V": 0.03, "clamped_permittivity_along_the_field": 10.3, "vibrations_that_give_most": [{"frequency_cm-1": 236, "part_pm_per_V": 0.3, "kinetic_energy": "68% on O, 19% on Ge and 13% on Y"}, {"frequency_cm-1": 266, "part_pm_per_V": -0.28, "kinetic_energy": "60% on O and 34% on Y"}]}, "r_pm_per_V": {"r41": -0.03}, "electrons_parts_pm_per_V": {"r41": 0.0}, "ions_parts_pm_per_V": {"r41": -0.03}, "refractive_indices_for_light_polarised": {"across c": 1.873, "along c": 1.859}}, "measured": ["Measured: refractive index 1.84."], "structure": {"cell": {"a": 6.814, "c": 12.412}, "sites": [["Y", "8b", 0.1244, 0.3528, 0.385], ["Ge", "8b", 0.0994, 0.1525, 0.8696], ["O", "4a", 0.1959, 0.1959, 0], ["O", "8b", 0.0313, 0.0771, 0.6264], ["O", "8b", 0.0626, 0.6619, 0.3214], ["O", "8b", 0.1431, 0.3152, 0.205]], "relaxed_in": "r²SCAN", "starting_structure": "a measured one from the Crystallography Open Database"}, "ground_state": {"method": "r²SCAN", "program": "dft", "energy_above_hull_meV_per_atom": 8, "magnetic_order": "none"}, "notes_on_the_results": {"notes": ["The electrons' response keeps r²SCAN's own gap, which is about 4.7 eV on its k-mesh, though a mesh can miss the band edges. The cell is clamped, as above its acoustic resonances, so the part that a piezoelectric strain adds is left out.", "The product n³r is largest for about the same light and field as r.", "The ratio of n³r to the clamped permittivity along the field is largest for about the same light and field as r.", "The remaining notes are on the crystal's structure and ground state.", "The crystal lies 8 meV per atom above another structure of this formula, one from the Materials Project in space group Fd-3m."]}, "run_times": {"this_property": ["r²SCAN DFPT Raman tensors and χ⁽²⁾ with their ground state (44 atoms, 18 k-points, 32-point k-mesh for the field's response in a reduced basis): 29 min on 16 vCPUs (Intel Xeon).", "r²SCAN DFPT Γ-point phonons, permittivity and Born charges with their ground state (44 atoms, 16 k-points, 16-point k-mesh for the field's response in a reduced basis): 25 min on 16 vCPUs (AMD EPYC).", "Together these used 14 vCPU-hours."]}}